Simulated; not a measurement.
{"material": "amorphous Fe₇₃B₂₂C₅", "nominal_atomic_percent": {"B": 22.0, "C": 5.0, "Fe": 73.0}, "how_its_cells_were_made": "The learned potential PET-OMat-S 1.0 cooled 4 melts of about 100 atoms (starting temperature 2200 to 2500 K) at 60 to 68 K/ps, with its pressure corrected to DFT's, to 45% of their starting temperature, and then to 300 K in a few ps. VASP, in r²SCAN at one k-point, with collinear spin from a ferromagnetic start, then relaxed each glass's atoms and volume at 0 K. So fast a quench leaves more disorder than a real glass has, and the composition may really crystallise or unmix.", "cell": "Number 2 of 4. One cell's values scatter about the glass's.", "atoms_in_the_cell": {"B": 22, "C": 5, "Fe": 73}, "structure": {"method": "A learned potential's quench, relaxed in r²SCAN by VASP.", "cubic_cell_side_angstrom": 10.018, "positions_angstrom": {"B": [[9.58, 6.06, 8.05], [7.87, 9.09, 4.46], [8.03, 0.92, 4.77], [1.18, 4.52, 5.26], [1.55, 9.36, 0.45], [5.01, 4.65, 0.88], [0.97, 1.57, 4.05], [9.02, 8.01, 5.48], [7.43, 9.89, 1.06], [0.72, 1.42, 0.3], [8.4, 7.41, 1.72], [2.97, 8.13, 4.17], [9.4, 6.12, 2.13], [4.5, 0.81, 2.14], [8.1, 3.8, 6.36], [5.62, 2.1, 6.05], [7.29, 4.53, 3.4], [0.59, 5.22, 1.24], [7.84, 4.3, 0.44], [1.31, 2.36, 7.45], [4.26, 4.18, 7.71], [0.65, 3.33, 4.02]], "C": [[9.51, 9.54, 8.19], [5.63, 9.55, 9.23], [4.42, 5.34, 4.69], [2.56, 9.47, 6.89], [6.52, 7.06, 7.57]], "Fe": [[6.41, 5.18, 5.02], [7.2, 2.66, 9.35], [0.71, 8.77, 6.67], [1.23, 5.52, 9.2], [3.39, 2.24, 7.73], [4.86, 6.64, 1.31], [2.0, 3.06, 9.42], [8.94, 4.09, 2.3], [2.86, 1.44, 3.24], [2.08, 2.57, 5.56], [0.84, 5.39, 3.36], [5.78, 1.13, 0.47], [1.46, 0.38, 8.42], [0.83, 7.81, 3.98], [3.93, 0.86, 5.95], [2.57, 7.23, 7.64], [2.71, 4.82, 1.19], [7.06, 5.76, 1.76], [2.69, 6.23, 5.23], [6.05, 8.98, 7.38], [6.69, 0.75, 2.83], [1.22, 2.84, 1.93], [0.79, 0.38, 2.24], [8.62, 1.63, 1.04], [7.91, 5.89, 6.67], [0.14, 4.08, 7.12], [8.35, 7.82, 7.98], [0.34, 6.37, 6.05], [2.81, 9.12, 2.22], [0.65, 7.66, 1.45], [4.94, 6.09, 6.81], [3.78, 5.46, 9.18], [2.85, 4.05, 3.76], [5.13, 4.61, 3.0], [2.9, 0.99, 0.54], [4.01, 2.84, 1.64], [0.59, 7.85, 8.97], [2.42, 4.62, 7.08], [4.84, 3.22, 9.47], [4.96, 9.02, 1.08], [4.94, 7.6, 8.91], [9.82, 9.91, 4.55], [4.83, 7.1, 4.02], [9.52, 1.7, 8.45], [8.43, 9.76, 6.53], [2.8, 7.53, 0.19], [7.58, 0.13, 8.95], [6.4, 5.63, 9.24], [2.81, 6.66, 2.7], [6.76, 7.7, 5.53], [8.94, 6.11, 0.08], [9.51, 9.6, 0.15], [4.95, 2.15, 3.92], [6.63, 8.17, 2.78], [6.21, 0.23, 5.33], [5.54, 1.24, 8.01], [9.04, 4.46, 4.74], [4.34, 3.71, 5.66], [4.02, 8.4, 6.05], [9.06, 1.97, 3.34], [7.12, 2.82, 4.67], [7.09, 7.95, 0.19], [7.55, 1.88, 6.93], [3.74, 9.68, 8.54], [4.58, 9.53, 3.8], [8.36, 4.4, 8.44], [2.12, 9.88, 4.88], [8.42, 6.67, 3.9], [8.75, 9.27, 2.51], [6.67, 3.14, 1.83], [9.84, 3.56, 0.06], [6.18, 3.8, 7.27], [9.7, 2.09, 5.8]]}}, "density": {"method": "The volume that VASP's r²SCAN gave after the learned potential's quench.", "known_error": "Against 31 measured amorphous metals it was 3% high on average, and its root-mean-square error in a change was 9%.", "g_per_cm3": 7.22}}